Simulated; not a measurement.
{"what": "the B 1s, O 1s and Si 2p XPS lines at a defect", "defect": "a dangling bond on Si, backed by two Si and one O", "passivant": "B in place of the Si", "place": "0.6 Å into the Si from interface 2, the lower (001) face of Si under HfO₂", "stack": "HfO₂ on Si(001)", "series": ["XPS lines: one dangling bond's passivants (at H122, a dangling bond on Si, backed by two Si and one O) in a stack of HfO₂ on Si(001), by the passivant", "XPS lines: B in place of the Si on the dangling bonds in a stack of HfO₂ on Si(001)"], "model": "The clean cell has 237 atoms and is 10.9 × 10.9 Å in the plane. It repeats 17 Å of Si and 14 Å of amorphous HfO₂, with no vacuum. The cell is a periodic stack of 17 Å of Si(001), at its own r²SCAN lattice in the plane, and 14 Å of amorphous HfO₂, of about 10.0 g/cm³. The channel's two faces have 24 Si–O and 4 Si–H bonds, and 2 Si–Si between their own atoms. The film has just enough oxygen to close every shell. The learned potentials NEP89 and PET-MAD melted the film and cooled it over about 160 ps, with restraints that kept the faces' chosen bonds, the layers and a small dipole, and kept it from crystallising. It was chosen from several such quenches for a clean gap and a weak field in the channel, in r²SCAN. r²SCAN made and undid 24 defects in it, to let it settle, and relaxed its atoms and its period. A real interface has many local structures, and this is only one model.", "method": "XPS binding energies by ΔSCF in VASP 6.6.1, with plane waves to 420 eV and PAW potentials, in the screened hybrid HSE06, the meta-GGA r²SCAN and the GGA PBEsol, each self-consistent. A binding energy is the total energy with one core electron taken from one atom, less the ground state's, with the atoms held. The valence electrons relax about the hole. The hole is spherical and has no spin, and the other core electrons are frozen, so there are no multiplets, spin–orbit splittings, satellites or widths. The structures were relaxed beforehand in our DFT code's HSE06. The runs have the one k-point (¼, ¼, ¼). The electron leaves the cell, and the hole's periodic images are removed by this study's own solution of Komsa and Pasquarello's model, with the layers' calculated optical permittivities. That leaves a lone hole at its nearest interface, with the thick layer on each side going on for ever, and with any layer of under 8.5 Å between them as it is. No layer has free carriers. The defect has the lowest form that a search found near its site, from starts that were built by rule or proposed by learned potentials. It's named as it was built, and its bonds show what it became. Only a few of the added and near atoms have a hole. Most near ones were picked for a bond to an added atom or for the largest change of their potential in our DFT code, so they aren't typical. Each charge has the spin that a search for lower electronic states found in our DFT code, and keeps it with the hole. Of the charges that stayed at the defect, those given are up to three that HSE06 has lowest as the Fermi level crosses the gap of Si, with the one at its top, and the neutral one of a bare O vacancy. None under −4 was tried, and those over +4 only for some impurities and added protons. The defect's own images are removed by that model too, with static permittivities, and its cell is lined up with the clean stack at the far atoms. The PAW files are B_GW, H, Hf_sv_GW, O and Si_GW. VASP's warning from BRMIX comes once, as a charged cell's run starts from neutral atoms' densities, and is harmless there. Where mixing didn't settle, a run went on by direct minimisation, and any error from FEXCP is that first try's.", "known_errors": "Against measurements, this study's HSE06 values (r²SCAN's at metals) were off on average by 0.32 eV (28.4%) in 55 shifts of atoms at interfaces or defects (with the right sign in 50 of the 51 of 0.3 eV or more), 0.33 eV (12.1%) in 16 shifts between layers (with the right sign in 16 of the 16 of 0.3 eV or more) and 0.42 eV (42% of a typical shift of 1 eV) in 38 lines counted from another element's or from a metal's Fermi level. Our marks are 25% with nine right signs in ten for each of the first two groups, and 0.5 eV for the third. By those, the first misses. Without GeO₂'s values, whose miss led us to change Ge's PAW file, the first group was 0.29 eV (26.6%) off, and the first misses. 49 more measured values have no calculated one. A measured peak's assignment to a bonding is itself often inferred, and some were measured on another shell, as Ga's and Ge's 3d. Of the shifts in the first two groups, O's 12 were 0.50 eV (32.1%) off; Si's 36 were 0.20 eV (10.8%) off. As a test of the frozen core, HSE06's shifts between gas molecules were set against all-electron ΔSCF in PySCF: B 1s was, in one shift, 0.33 eV (7%) too large; O 1s was, on average over 15 shifts, 0.02 eV (1%) off; Si 2p was, on average over 5 shifts, 0.26 eV (12%) too large. In r²SCAN, a cell of twice the area moved six shifts in three clean stacks by up to 0.04 eV (4% of a shift of 1 eV), and a 4 × 4 mesh of k-points by up to 0.01. A shift between two layers includes this model's interface dipole. Its error can only be judged from the band offsets, which have the functional's own error too. In our DFT code's HSE06 its barrier for holes from Si into amorphous HfO₂, as a mean over its interfaces, is 0.20 eV (8%) under the median of 6 laboratories' measurements, which span 0.6 eV. Over this study's defects the size checks average 0.02, 0.03 and 0.07 eV at charges 0, ±1 and ±2 (about 9, 3 and 6% of the initial-state changes), though far-reaching forms have none. At ±3 and ±4, where few have one, the correction for the defect's images averages 0.4 eV (25%). No higher charge has one, so those are the least sure. ", "conventions": "A shift is positive where the binding energy is higher, and counts from a layer's mean line in the clean stack: O 1s from that of the amorphous HfO₂ and Si 2p from that of the Si. A mean line is that of the layer's regular inner atoms, with their mean initial state and the mean screening of up to three of them. A shift's initial-state part is that of the core's Kohn–Sham level in the ground state, and its final-state part is the rest, which comes from how the hole is screened. Each binding energy is calculated as a difference from the same line in a gas, and put on an absolute scale by the measured B 1s at 202.85 eV in BF₃ (as given in Beach, Lawrence Berkeley Laboratory report LBL-19459, 1985), O 1s at 539.9 eV in H₂O (as given in Huang, J. Chem. Theory Comput., 20, 7990, 2024) and Si 2p at 107.3 eV in SiH₄ (as given in Ozaki, arXiv:1607.05544, 2016). A shift uses no measured value. The valence edge of Si is its bulk's, at the layer's middle in the clean stack, in each functional's own bands, and a crystal's includes spin–orbit coupling. Its distance from this cell's last filled level is our DFT code's, with r²SCAN's for PBEsol. A measurement from the Fermi level is higher by that level's height over the edge. An IAO charge is an atom's charge in our DFT code's intrinsic atomic orbitals, in HSE06, without the hole. Atoms keep their numbers in the clean stack. A depth counts from the plane that divides two layers, which an interface's own atoms can lie on either side of. Interface 1 is the upper (001) face of Si under HfO₂. Interface 2 is the lower (001) face of Si under HfO₂. Added atoms follow the last. A change is an atom's binding energy with the defect, less its own in the clean stack. Places in Å count from the defect's centre, with z across the layers.", "mean_lines_of_the_clean_stack": [{"line": "Si 2p", "layer": "Si", "inner_atoms": 72, "of_which_a_hole_counts_in_the_mean": 1, "shift_eV": "the zero", "Si 2p binding energy from the valence edge of Si, eV": {"HSE06": 99.17, "r²SCAN": 99.31, "PBEsol": 99.63}, "standard_deviation_of_their_initial_state_shifts_in_PBEsol_eV": 0.08, "slope_of_the_layer's_initial_state_shifts_along_z_in_PBEsol_eV_per_nm": 0.1, "part of the line that is screening by the other layers, in the continuum model, eV": 0.02}, {"line": "O 1s", "layer": "amorphous HfO₂", "inner_atoms": 57, "of_which_a_hole_counts_in_the_mean": 3, "shift_eV": "the zero", "O 1s binding energy from the valence edge of Si, eV": {"HSE06": 529.99, "r²SCAN": 530.26, "PBEsol": 530.58}, "standard_deviation_of_their_initial_state_shifts_in_PBEsol_eV": 0.27, "slope_of_the_layer's_initial_state_shifts_along_z_in_PBEsol_eV_per_nm": 0.28, "part of the line that is screening by the other layers, in the continuum model, eV": -0.06}], "the_same_atoms_in_the_clean_stack": [{"atom": "O117", "place": "0.1 Å into the Si from interface 2", "bonds_angstrom": {"Si4": 1.635, "Si1": 1.64}, "bond_angles_degrees": [153], "iao_charge": -0.91, "O 1s shift, eV": {"HSE06": 0.67, "r²SCAN": 0.72, "PBEsol": 0.62}, "parts_of_PBEsol's_shift_eV": {"initial_state": 0.43, "final_state": 0.19}}, {"atom": "Si11", "place": "1.9 Å into the Si from interface 2", "bonds_angstrom": {"Si4": 2.318, "Si19": 2.334, "Si20": 2.343, "Si3": 2.348}, "iao_charge": -0.16, "Si 2p shift, eV": {"HSE06": -0.43, "r²SCAN": -0.42, "PBEsol": -0.4}, "parts_of_PBEsol's_shift_eV": {"initial_state": -0.5, "final_state": 0.1}}], "with_the_defect": [{"charge": "0", "net_spin_moment_mu_B": 0, "Fermi levels at which our DFT code's HSE06 has it lowest of the charges that stayed at the defect, in eV over the valence edge of Si where that layer comes nearest, in a gap of 1.13 eV": [0.0, 1.13], "place": "1.1 Å into the Si from interface 2", "new_bonds_angstrom": {"Si11–B238": 2.05, "Si12–B238": 2.05, "O117–B238": 1.33}, "atoms_with_a_hole": [{"atom": "B238", "which": "added", "place": "1.1 Å into the Si from interface 2", "bonds_angstrom": {"O117": 1.335, "Si11": 2.045, "Si12": 2.05}, "bond_angles_degrees": [114, 116, 127], "iao_charge": 0.03, "B 1s binding energy from the valence edge of Si, eV": {"HSE06": 189.45, "r²SCAN": 189.55, "PBEsol": 190.05}}, {"atom": "O117", "which": "bonded to the added B", "place": "0.3 Å into the Si from interface 2", "bonds_angstrom": {"B238": 1.335, "Si1": 1.664}, "bond_angles_degrees": [145], "iao_charge": -0.62, "O 1s shift, eV": {"HSE06": 1.15, "r²SCAN": 1.18, "PBEsol": 1.07}, "parts_of_PBEsol's_shift_eV": {"initial_state": 1.0, "final_state": 0.07}, "change_eV": {"HSE06": 0.48, "r²SCAN": 0.46, "PBEsol": 0.46}, "parts_of_PBEsol's_change_eV": {"initial_state": 0.57, "final_state": -0.11}}, {"atom": "Si11", "which": "bonded to the added B", "place": "1.8 Å into the Si from interface 2", "bonds_angstrom": {"B238": 2.045, "Si20": 2.35, "Si19": 2.357, "Si3": 2.368}, "iao_charge": -0.01, "Si 2p shift, eV": {"HSE06": -0.45, "r²SCAN": -0.45, "PBEsol": -0.42}, "parts_of_PBEsol's_shift_eV": {"initial_state": -0.53, "final_state": 0.11}, "change_eV": {"HSE06": -0.03, "r²SCAN": -0.02, "PBEsol": -0.03}, "parts_of_PBEsol's_change_eV": {"initial_state": -0.04, "final_state": 0.01}}], "near_atoms_angstrom": {"B238": [0.0, 0.0, 0.0], "O117": [-0.78, 0.8, -0.73], "Si11": [-0.91, -1.66, 0.77], "Si12": [1.7, 0.92, 0.7], "Si1": [-1.97, 1.96, -0.68], "Si18": [0.42, 2.39, 2.05], "Si19": [-2.4, -0.37, 2.06], "Si27": [-1.0, 1.02, 3.38], "Si20": [0.45, -3.03, 2.11], "Si23": [3.1, -0.39, 2.07], "O202": [-0.07, 0.47, -3.75], "Si9": [-0.9, 3.71, 0.56], "O119": [-2.3, 2.16, -2.23], "Si16": [-3.72, 0.96, 0.58], "Si5": [3.17, 2.17, -0.71], "Si3": [-2.12, -3.26, -0.49], "Si28": [1.77, -1.7, 3.49]}, "PBEsol's initial-state changes of the near atoms' lines, with no hole, eV": {"O117 1s": 0.57, "Si11 2p": -0.04, "Si12 2p": -0.02, "Si1 2p": 0.16, "Si18 2p": 0.01, "Si19 2p": 0.01, "Si27 2p": -0.02, "Si20 2p": -0.05, "Si23 2p": -0.04, "O202 1s": 0.0, "Si9 2p": 0.01, "O119 1s": 0.11, "Si16 2p": 0.0, "Si5 2p": 0.09, "Si3 2p": 0.07, "Si28 2p": -0.04}}], "agreement_of_the_functionals_on_the_changes": {"margin": 0.1, "all methods": {"on_each_atom's_sign": {"agree": 1, "disagree": 0, "too_close_to_tell": 1}, "on_each_pair's_order": {"agree": 1, "disagree": 0}}, "r²SCAN against HSE06": {"on_each_atom's_sign": {"agree": 1, "disagree": 0, "too_close_to_tell": 1}, "on_each_pair's_order": {"agree": 1, "disagree": 0}, "mean_difference": -0.005, "mean_absolute_difference_as_percent_of_the_mean_size": 5.9, "mean_absolute_difference_in_changes_between_atoms_as_percent_of_their_mean_size": 5.9}, "PBEsol against HSE06": {"on_each_atom's_sign": {"agree": 1, "disagree": 0, "too_close_to_tell": 1}, "on_each_pair's_order": {"agree": 1, "disagree": 0}, "mean_difference": -0.01, "mean_absolute_difference_as_percent_of_the_mean_size": 3.9, "mean_absolute_difference_in_changes_between_atoms_as_percent_of_their_mean_size": 3.9}}, "median minutes for one hole on 32 CPUs, with each functional starting from the last one's orbitals": {"PBEsol": 6.3, "r²SCAN": 6.2, "HSE06": 31.3}, "run_times": ["single points of the ground state in VASP, in PBEsol, then r²SCAN, then HSE06, 2 runs (236 to 237 atoms): 3,259 to 3,319 s each on 32 vCPUs (AMD EPYC).", "single points with a core hole in VASP, in PBEsol, then r²SCAN, then HSE06, 9 runs (236 to 237 atoms): 2,113 to 3,751 s each on 32 vCPUs (AMD EPYC, Intel Xeon)."]}